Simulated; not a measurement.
{"formula": "Pb0.933Ru0.067Te", "space_group": "Fm-3m", "property": "random alloy", "of": {"alloy": "Pb1-xRuxTe", "x": 0.067}, "method": {"name": "r²SCAN+rVV10 on a special quasirandom cell of 60 atoms, at 0 K and without the entropy of mixing; the gap is HSE06's without spin–orbit coupling, from that cell's highest filled level to its lowest empty one", "program": "The DFT code, and icet 4.0 for the arrangement", "known_error": "In our tests on 13 compounds of Ru, Rh or Os without moments, to which it gave under 2.3 eV, HSE06's gap was always wider than the measured one, by 0.35 eV on average."}, "notes": ["The gap is that of one small arrangement, whose outermost levels may lie on a few atoms, so it can differ in a larger cell.", "In our tests two codes' mixing energies differed by up to 1.3 meV per atom, which here would be 0.04 eV in the interaction parameter.", "Spin–orbit coupling is left out, which may narrow the gap.", "The cell holds only 2 Ru atoms, so it is a rough stand-in for a random alloy.", "The distances are means over each shared site's 6 nearest atoms.", "The formation energy is relative to fcc Pb, hcp Ru and trigonal Te."], "caution": "Some of these results are doubtful; see the notes after them.", "values": {"band_gap_eV": 0.74, "mixing_energy_meV_per_atom": 23.9, "interaction_parameter_eV_per_shared_site": 0.769, "formation_energy_eV_per_atom": -0.404, "net_spin_moment_μB_per_atom": 0.0, "density_g_per_cm3": 8.22, "volume_Å3_per_atom": 33.12, "volume_above_vegards_law_percent": 0.2, "mean_nearest_neighbour_distances_Å": {"Pb–Te": 3.25, "Ru–Te": 2.77}}, "structure": {"cell": {"a": 6.423}, "sites": [[{"Pb": 0.933, "Ru": 0.067}, "4a", 0, 0, 0], ["Te", "4b", 0.5, 0.5, 0.5]], "relaxed_in": "r²SCAN+rVV10", "starting_structure": "one between the relaxed PbTe and RuTe, both begun in the structure of PbTe, which is a measured one from the Crystallography Open Database"}, "ground_state": {"method": "r²SCAN+rVV10", "program": "dft", "energy_above_hull_meV_per_atom": 74}, "notes_on_the_results": {"notes": ["Those differ slightly, which adds to the error of any difference between the runs, and can by itself fail a check.", "By a learned potential, RuTe would distort in this structure and gain 296 meV per atom. Its energy and volume leave that out, while the alloy's cell was free to distort, so the mixing energy may be too low, and the departure from Vegard's law may be the distortion's.", "Among measured and predicted phases the hull is of PbTe (Fm-3m), RuTe2 (Pnnm) and Ru, and lies 50 meV per atom below the end members in this structure, from which the mixing energy is taken.", "Neither end member was found to have moments, and the cell was started with parallel spins on Ru. Another cell, which was started without spin, gave a mixing energy of 23.9 meV per atom, at x = 0.0667. No other start was tried, so a lower state may exist.", "The cell ended with next to no moment.", "The structure is the supercell's average, in PbTe's symmetry, and the atoms lie up to 0.58 Å from its sites. A learned potential took the relaxation's first steps, and DFT finished it."]}, "run_times": {"this_property": ["r²SCAN+rVV10 single point, 3 runs (2 atoms): from 5 s (5×5×5 k-mesh, spin-polarised) to 10 s (8×8×8 k-mesh) on 4 vCPUs (Intel Xeon), summing to 20 s.", "r²SCAN+rVV10 relaxation (2 atoms, 5×5×5 k-mesh, 5 steps): 11 s on 4 vCPUs (Intel Xeon).", "r²SCAN+rVV10 single point with band energies, 2 runs (2 atoms, 5×5×5 k-mesh): 6 s (bands at 13 k-points) and 7 s (bands at 47 k-points) on 4 vCPUs (Intel Xeon).", "r²SCAN+rVV10+SOC single point with band energies, 2 runs (2 atoms, 5×5×5 k-mesh): 5 s (with a search for the band edges over many further k-points) and 10 s (bands at 9 k-points) on 4 vCPUs (Intel Xeon).", "The learned potential PET-MAD, first guess at the structure, which DFT may not use (2 atoms): 10 s on 4 vCPUs (AMD EPYC).", "r²SCAN+rVV10 single point, 8 runs: from 4 s (2 atoms, 11×11×11 k-mesh, light settings) to 9 s (4 atoms, 864 k-points, spin-polarised, light settings) on 4 vCPUs, summing to 44 s.", "r²SCAN+rVV10 single point, 2 runs (60 atoms, 60 k-points): 4.0 to 4.6 min each on 16 vCPUs (AMD EPYC).", "r²SCAN+rVV10 relaxation, 7 runs (2 atoms): from 6 s (1,024 k-points, spin-polarised, 2 steps) to 13 s (8×8×8 k-mesh, spin-polarised, 9 steps) on 4 vCPUs (AMD EPYC), summing to 73 s.", "r²SCAN+rVV10 relaxation, 3 runs (60 atoms, 3×3×3 k-mesh, 7 steps): from 5.6 min to 10 min (spin-polarised) on 16 vCPUs (AMD EPYC), summing to 25 min.", "r²SCAN+rVV10 single point (2 atoms, 5×5×5 k-mesh, spin-polarised): 10 s on 4 vCPUs (AMD EPYC).", "r²SCAN+rVV10 single point with band energies (2 atoms, 10×10×10 k-mesh, bands at 177 k-points): 5 s on 4 vCPUs (Intel Xeon).", "r²SCAN+rVV10 single point with band energies, 5 runs (60 atoms, 18 k-points): from 2.1 min (bands at 15 k-points) to 8.0 min (bands at 66 k-points) on 16 vCPUs (AMD EPYC), summing to 21 min.", "The learned potential PET-OMat, relaxations of the shaken end members, with the choice of their supercell (60 atoms): 1.8 min on 4 vCPUs (AMD EPYC).", "icet and the learned potential PET-OMat, search for a special quasirandom structure, and its relaxation to start DFT from (60 atoms): 1.7 min on 4 vCPUs (AMD EPYC).", "HSE06 single point with band energies (60 atoms, 4 k-points, bands at 3 k-points): 4.3 min on 32 vCPUs (AMD EPYC).", "HSE06 single point (60 atoms, 4 k-points): 2.0 min on 32 vCPUs (AMD EPYC).", "Together these used 18 vCPU-hours.", "Of these, the runs added for a random alloy's supercell (methods run: r²SCAN+rVV10, a learned potential, HSE06) used 18 vCPU-hours.", "A calculation may also rest on runs that weren't added for it.", "Its runs, timed or not, include those on its pure end members."]}}